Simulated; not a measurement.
{"formula": "MgPd2As", "space_group": "Pnma", "property": "orbital make-up of the electronic states", "method": {"name": "r²SCAN, with Löwdin's projections of the states", "program": "our DFT code", "known_error": "In our tests on 61 crystals, our DFT code and VASP agreed within 0.05 eV on a centre and 1 point on a share nine times in ten, but another choice of orbitals often changes a share by 10 to 60% of itself, and typically moves a centre by 0.1 eV, or by 0.3 for an early metal's d and 0.7 for a metal's p."}, "notes": ["Our DFT code projects the states on free atoms' orbitals, made orthogonal by Löwdin's method, and our own script averages over energy, so counts and shares are approximate.", "A shell's centre is the mean energy of the middle 80% of its filled states, over all its element's atoms, and its marks are the means around their 10% and 90% points. Its count includes its share of the bonds, so a formally empty shell has one too.", "Energies are from the Fermi level, and states are counted down to −12 eV, or −17 for As 4s and As 4p. A shell may have gaps between its marks, so its centre is a mean and needn't be a level. Weight in a distant band can pull a mark far out, and the centre too.", "Densities of states are of both spins, and are converged to about 5%, except beside narrow peaks and in dips. Those at the Fermi level are averaged over about 0.1 eV, so beside a steep edge they take in its tail.", "The rest of the states lies in shells that aren't named, such as most elements' outer s, or in no orbital, as between the atoms. Most metals' empty p shells aren't projected on, so their neighbours' counts and shares take in part of that weight."], "structure": {"cell": {"a": 6.653, "b": 7.117, "c": 5.626}, "sites": [["Mg", "4c", 0.0166, 0.25, 0.1552], ["Pd", "8d", 0.2013, 0.0486, 0.5711], ["As", "4c", 0.3743, 0.25, 0.8683]], "relaxed_in": "r²SCAN", "starting_structure": "a calculated one from the Alexandria database"}, "values": {"filled_shells": {"Pd 4d": {"electrons_per_atom": 9.3, "centre_eV": -3.33, "lower_mark_eV": -5.2, "upper_mark_eV": -1.7}, "As 4s": {"electrons_per_atom": 1.6, "centre_eV": -12.01, "lower_mark_eV": -12.9, "upper_mark_eV": -5.0}, "As 4p": {"electrons_per_atom": 3.8, "centre_eV": -4.42, "lower_mark_eV": -6.6, "upper_mark_eV": -0.8}}, "states_at_the_fermi_level_per_eV_per_atom": 0.27, "mean_states_per_eV_per_atom_in_ranges_from_the_fermi_level": {"−1.5 to 0 eV": 0.42, "−0.3 to 0 eV": 0.28, "0 to 0.3 eV": 0.32, "0 to 1.5 eV": 0.25}, "shares_at_the_fermi_level_percent": {"Pd 4d": 39, "As 4p": 36, "As 4s": 2, "the rest": 23}, "states_at_the_fermi_level_per_eV_per_atom_of_its_element": {"Pd 4d": 0.21, "As 4s": 0.026, "As 4p": 0.38}}, "ground_state": {"method": "r²SCAN", "program": "our DFT code", "energy_above_hull_meV_per_atom": 15, "magnetic_order": "none"}, "notes_on_the_results": {"notes": ["Within 1.5 eV of the Fermi level the density of states, per eV and atom and averaged over about 0.1 eV, is highest (0.52) at −1.20 eV. Within 1.5 eV of the Fermi level it is lowest (0.18) at +1.25 eV."]}, "run_times": {"this_property": ["Our DFT code, r²SCAN single point with density of states (16 atoms, 210 k-points, 1,080-point k-mesh for the density of states): 43 s on 16 vCPUs (AMD EPYC)."]}}